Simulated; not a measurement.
{"formula": "SrIrGe2", "space_group": "Cmcm", "property": "plasma frequency and Fermi velocity", "method": {"name": "r²SCAN", "program": "The DFT code and BoltzTraP2 26.3.1", "known_error": "In our tests on 28 metals, its plasma frequencies missed the measured ones by 13% in the median and were mostly too high, most of all in the magnets Fe and FeSn, at 1.7 and 2.6 times the measured."}, "notes": ["BoltzTraP2 interpolated the bands from 1428 irreducible k-points. The sums over the Fermi surface are at 300 K, without spin–orbit coupling. The plasma frequency is Drude's, unscreened. All electrons are taken to have one mean free path λ, which isn't calculated. Correlations that make electrons heavier are left out."], "caution": "The crystal's structure or ground state is in some doubt; see the notes after the results.", "structure": {"cell": {"a": 4.078, "b": 11.66, "c": 7.106}, "sites": [["Sr", "4c", 0, 0.0591, 0.25], ["Ir", "4c", 0, 0.7858, 0.25], ["Ge", "8f", 0, 0.3336, 0.0502]], "relaxed_in": "r²SCAN", "starting_structure": "a calculated one from the Alexandria database"}, "values": {"plasma_frequency_eV": 4.34, "rms_fermi_velocity_1e5_m_per_s": 6.17, "resistivity_times_mean_free_path_1e-16_ohm_m2": 16.9, "lowest_plasma_frequency_eV": 3.21, "highest_plasma_frequency_eV": 5.26, "resistivity_times_mean_free_path_along_best_axis_1e-16_ohm_m2": 11.8, "resistivity_times_mean_free_path_along_worst_axis_1e-16_ohm_m2": 26.9}, "ground_state": {"method": "r²SCAN", "program": "dft", "energy_above_hull_meV_per_atom": 63, "magnetic_order": "none"}, "notes_on_the_results": {"notes": ["The plasma frequency is 5.26 eV along a, 4.31 along c and 3.21 along b, with a root mean square of 4.34. On their own k-mesh, these sums have 0.40 states per eV and atom at the Fermi level.", "The resistivity times λ is 11.8 × 10⁻¹⁶ Ω m² along a, 17.8 along c and 26.9 along b, with a harmonic mean of 16.9.", "The remaining notes are on the crystal's structure and ground state.", "Another structure of this formula, one from Alexandria in space group Cmcm too but with its atoms arranged differently, lies 53 meV per atom below the crystal."]}, "run_times": {"this_property": ["r²SCAN single point with band energies (8 atoms, 300 k-points, bands at 88 k-points): 15 s on 4 vCPUs (AMD EPYC).", "r²SCAN single point with band energies, 6 runs (8 atoms, 300 k-points): from 13 s (bands at 320 k-points) to 25 s (bands at 1,428 k-points) on 16 vCPUs (AMD EPYC), summing to 1.8 min.", "BoltzTraP2, band interpolation and Boltzmann transport, 4 runs (8 atoms, 5 bands): from 5 s (88 irreducible k-points) to 15 s (1,428 irreducible k-points) on 4 vCPUs (AMD EPYC), summing to 34 s.", "Together these used 31 vCPU-minutes."]}}